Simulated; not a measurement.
{"formula": "Hf2ON2", "space_group": "I4/mmm", "property": "point defect", "of": {"defect": "Si on N's site"}, "method": {"name": "r²SCAN supercell at one k-point, searched from several starting structures in PBEsol, relaxed in VASP, given its energies by single points in our DFT code, corrected for its size, and set against HSE06's band edges", "program": "VASP 6.6.1 for the supercells' structures, with our DFT code for their energies, our DFT code for the band edges and the permittivity, and pydefect 0.10.1 for the correction", "known_error": "Twenty-four acceptors' levels were 0.26 eV from measured ones on average, and mostly too deep; formation energies were 0.5 eV off for Schottky and Frenkel pairs, nearly all in halides, and a like calculation of neutral oxygen vacancies was 0.8 eV off. All those tests but the oxygen vacancies' had VASP's energies for the supercells, and not our DFT code's. The cells weren't relaxed again in our DFT code, which would usually change the energies only slightly."}, "notes": ["Charges from +3 to −1 were calculated, in a supercell of 60 atoms whose images lie 10.9 Å apart. There, at one mean-value k-point, away from Γ, VASP relaxed 15 defect structures with PBEsol, and then, with r²SCAN, the best at each charge that the defect held. A relaxation stops, often at its first step in the second functional, once it is predicted to gain under 4 meV more in the first or 8 meV in the second, and that gain is counted. One that runs out of steps may have up to 50 meV left. The size correction (after Kumagai and Oba) uses a static permittivity of 6.4 to 15.0 by axis.", "N₂ and O₂ are taken as no richer than at 1000 K and 1 bar, and all else is at 0 K.", "The remaining notes are on the crystal's structure and ground state.", "The gap in r²SCAN is typically 20 to 30% too narrow, by our tests."], "caution": "Some of these results are doubtful; see the notes after them.", "values": {"host_band_gap_eV": 3.02, "stable_charges": null, "transition_levels": [{"charges": "+3/+2", "above_valence_band_eV": null, "below_conduction_band_eV": null}, {"charges": "+2/+1", "above_valence_band_eV": null, "below_conduction_band_eV": null}, {"charges": "+1/0", "above_valence_band_eV": null, "below_conduction_band_eV": null}], "formation_energy_with_fermi_level_at_valence_band_top_eV": {"+3": null, "+2": 2.03, "+1": 4.36, "0": null}, "formation_energy_with_fermi_level_in_mid_gap_eV": null, "growth_for_these_energies": {"favours_the_defect": "most", "chemical_potentials_from_elements_at_0_K_eV": {"Si": -0.99, "N": -1.5}, "in_equilibrium_with": ["the phases into which the crystal would decompose, in its place", "solid Hf₃O₃N₂ from our own calculations", "solid Hf₇N₈ from OQMD", "solid Si₃N₄ from the Materials Project"]}, "unpaired_electrons": {"+3": null, "+2": 1, "+1": 0}}, "structure": {"cell": {"a": 3.991, "c": 10.852}, "sites": [["Hf", "4e", 0, 0, 0.179], ["O", "2a", 0, 0, 0], ["N", "4d", 0, 0.5, 0.25]], "relaxed_in": "r²SCAN", "starting_structure": "a calculated one from the Open Quantum Materials Database"}, "ground_state": {"method": "r²SCAN", "program": "our DFT code", "energy_above_hull_meV_per_atom": 46, "magnetic_order": "none"}, "notes_on_the_results": {"notes": ["Aligned by the mean electrostatic potential, HSE06's valence-band top lies 0.43 eV below r²SCAN's, and its conduction-band bottom 0.21 eV above r²SCAN's, whose gap is 2.38 eV with the supercell's settings. These values leave out spin–orbit coupling, which hardly changes the ground state's gap. Unless it is said below, a deep level stays put while those edges move, so its depth changes by that edge's shift.", "The formation energies and levels are from single points in our DFT code with r²SCAN, at the same k-point, on the structures that VASP relaxed: the perfect cell's and the defect's at charges of +3, +2, +1, 0 and −1. The elements' energies are our DFT code's too, as the chemical potentials are. The structures, the spins, the orbitals that decide which states count and the trapped electron's binding are VASP's. So are r²SCAN's own gap and band edges above.", "The level (+1/0) isn't settled: at a charge of 0, the search for a trapped electron found only one that has at most a quarter of its orbital on any one atom, and whose depth this method can't give. Such a carrier can still be a small polaron that one atom shares with its neighbours. By r²SCAN or r²SCAN+rVV10, with the self-interaction taken out, most that we examined had over two thirds of their orbital on seven atoms. Whatever that state's energy, the charges +1 and −1 cross 2.37 eV above the valence-band top and 0.66 eV below the conduction-band bottom, so the donor level is at least that deep.", "At a charge of −1, it has 1 N at 2.09 Å, where N had 4 Hf at 2.14 Å (of which 4 Hf are now 2.64 to 4.81 Å away), and lies 2.7 Å off the site, and one O atom has moved 1.0 Å off its site. At a charge of +1, it has 1 N at 2.08 Å, where N had 4 Hf at 2.14 Å (of which 4 Hf are now 2.54 to 4.30 Å away), and lies 2.3 Å off the site, and one O atom has moved 1.1 Å away from the defect's site. At a charge of +2, with one unpaired electron, it has 2 O at 1.85 Å, where N had 4 Hf at 2.14 Å (of which 4 Hf are now 2.97 to 4.71 Å away), and lies 2.8 Å off the site. At a charge of +3, it has 2 O at 1.80 Å, where N had 4 Hf at 2.14 Å (of which 4 Hf are now 2.97 to 4.65 Å away), and lies 2.8 Å off the site.", "These energies put the crystal 43 meV per atom above its competing phases of other formulas, so it is taken as level with them, which narrows the chemical potentials' range or fixes them.", "These further numbers aren't settled. A state at a charge of 0 isn't counted, since a carrier might trap itself more deeply. If it is counted, then by r²SCAN's own states, at +3, +2, +1, 0 and −1, the metastable (+1/0) lies 0.80 eV below the conduction-band bottom, (+2/0) lies 0.74 eV below the conduction-band bottom and (0/−1) lies 0.51 eV below the conduction-band bottom. With the Fermi level at (+2/+1), the uncounted state at a charge of 0 lies 0.11 eV below the two that cross there. With the Fermi level at (+1/−1), the uncounted state at a charge of 0 lies 0.14 eV below the two that cross there. That leaves the list of stable charges and the levels (+2/+1) and (+1/−1) unsettled. At a charge of 0 the search for a trapped electron found one that is bound by 0.86 eV, but only 18% of it lies on its leading atom. The distortion that traps the electron costs 0.58 eV, so that its light would peak at 1.58 eV.", "Whether a charge more negative than 0 is stable isn't known, since that turns on an energy that this method can't give.", "These numbers aren't settled, and are only for information. With the Fermi level at the valence-band top, the formation energy came out at 7.35 eV or less at a charge of 0 and 9.10 eV at −1. A bound isn't a run's energy, but that of the next charge with a weakly bound carrier added. Counted from the valence-band top, the runs put the level (+2/+1) at 2.33 eV and the level (+1/−1) at 2.37 eV.", "The size correction reaches 1.6 eV, so the energy at a charge of +3 is less sure. No charge more positive than +3 was calculated, though it may reach one, so a level may be missing, and the formation energy too high. At a charge of −1, +1, +2 and +3 it has moved so far that it is really an interstitial beside a vacancy. Only the nearest neighbours are listed, so longer bonds may be left out. HSE06 often makes so wide a gap too narrow, by a few tenths of an eV or, in the widest, by over 2 eV, so levels may lie further from one edge or both than is given, and one just inside the true gap may be missed. The edges' error also passes into the formation energies of charged states, and of those with a shallow or localised carrier.", "With two or more holes, this defect may have a lower structure than the search found, since the atoms around it can then bond or move in more ways than were tried. So the values that this is likeliest to change aren't given, and the others are for the structures that were found.", "The remaining notes are on the crystal's structure and ground state.", "The crystal's relaxation began in space group C2/m with 5 atoms in the primitive cell, and ended within 0.03 Å of the higher symmetry of space group I4/mmm.", "The crystal lies 46 meV per atom above another structure of this formula, one from the Materials Project in space group P1."]}, "run_times": {"this_property": ["Our DFT code, r²SCAN single point, 8 runs: from 4 s (5 atoms, 128 k-points) to 2.5 min (60 atoms, 1 k-point, spin-polarised, charged cell) on 4 vCPUs, summing to 8.3 min.", "Our DFT code, HSE06 single point with band energies (5 atoms, 128 k-points, bands at 5 k-points): 42 s on 16 vCPUs (AMD EPYC).", "Our DFT code, r²SCAN single point with band energies (5 atoms, 243 k-points, bands at 4 k-points): 5 s on 4 vCPUs (AMD EPYC).", "Our DFT code, r²SCAN DFPT Γ-point phonons, permittivity and Born charges with their ground state (5 atoms, 192 k-points, 768-point k-mesh for the field's response in a reduced basis, 2,160-point k-mesh for the sum of the electric susceptibility): 2.3 min on 16 vCPUs (AMD EPYC).", "pydefect, finite-size charge corrections, 23 runs: 2 to 4 s each on 4 vCPUs, summing to 62 s.", "Its runs, timed or not, include those on the perfect crystal, and any on an element, but not those behind its hull of competing phases."]}}